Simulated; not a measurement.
{"step": "CH2C(C)CH* → CH2CC* + CH*", "covered_by": "O*, 4 in the cell, or 3.9 a nm²", "face": "Ru(0001)", "about": "Part of a network of reactions for the thermal atomic layer deposition of Ru on itself. The slab was cut from the crystal at rev-vdW-DF2's lattice (a = 2.711, c = 4.276 Å), and is 6.4 Å thick, with its lowest 50% of atoms held. In rev-vdW-DF2's tests of this slab with Cl, CO and an adatom, a finer k-mesh than the energies' moved an energy of adsorption by up to 0.01 eV (0.5%), a wider cell (where the site was the same) by 0.01 eV (0.6%), and more held layers by 0.07 eV (3.3%), where the percentages are of those energies' mean size.", "method": "Plane-wave PAW DFT in our DFT code. rev-vdW-DF2 made the structures and vibrations, from starts that learned potentials proposed, and r²SCAN+rVV10, optB88-vdW and RPBE are single points on those structures. optB88-vdW is close kin to rev-vdW-DF2, so their agreement shows little. RPBE has no dispersion, so it binds large fragments too weakly, to the slab and to each other. A star marks what is adsorbed. Energies are electronic, with no zero-point energy unless they say so. PET-MAD ran with D3 dispersion. The slab is Ru64, with its lowest 32 atoms held, in a cell of 1.02 nm² by 25 Å, with a dipole correction. Its k-mesh is 2×2 shifted for structures and 3×3 shifted for energies, which are extrapolated from a Gaussian smearing of 0.2 eV. Each energy had a search for lower electronic states. rev-vdW-DF2's also tested for a magnet, and the other methods have spin only where it found one. In a bond or a structure the slab's atoms are marked (s) and the layer's (l), and z is from the slab's highest atom under the layer alone. Atoms count as bonded within 1.22 times the sum of their covalent radii plus 0.1 Å, and hollows of different stacking aren't told apart. Wavenumbers are with the slab held still, so by the reduced mass the stretch of a bond to one of its atoms is too low, by up to about half where that atom is much the lighter. The layer is held still too, so the stretch of a heavy atom's bond to one of its light atoms can be several times too low. The layer's copies are spectators, and whatever the equation names is added to them. Every structure has that same count, which stay whole on the slab but are arranged anew, and its energy is taken against the layer alone, as its own search arranged it, which needn't be the lowest way. What is added can squeeze the spectators into the rest of a small cell, which can cost more than on a wide face at this coverage. Only a metal atom that is added, bare or in a complex, may bond to spectators, and not if one of its ligands is their like. Any other bond to one counts as another species, and so as another step. Whether such a layer would form, or last at a process's temperature, isn't tested here. Each reactant and product is at its lowest found, in a cell of its own with the whole layer.", "the_layer_alone_in_rev-vdW-DF2": {"copies_by_their_bonds": {"O to 3 Ru": 4}}, "search": "The learned potential PET-MAD began 18 scans and 40 guesses with the bonds half made, tried tops in 64 further arrangements of the spectators, and refined the lowest. DFT tried 3 of its lowest paths, and a lower one may exist. Moves between sites, of the spectators too, are taken to be faster than the step.", "known_errors": ["Against 15 barriers of small molecules on Ru, Rh, Ir and NiAl, derived from measurements (three are those of functionals that match molecular beams, one of them RPBE), the mean absolute error was 0.41 eV (46% of the mean size) in rev-vdW-DF2, 0.50 (55%) in r²SCAN+rVV10, 0.35 (39%) in optB88-vdW and 0.16 (18%) in RPBE. On average rev-vdW-DF2 put the 7 from the gas 0.56 eV (77%) too low, the 5 splittings on the surface 0.29 eV (31%) too low and the 3 recombinations 0.28 eV (22%) too high. In rev-vdW-DF2, 29 differences between them of over 0.2 eV (0.87 on average) were 58% off, and 86% had the right sign. So rev-vdW-DF2 missed our pass mark (0.2 eV and 25%, with differences under 50% off and 85% right in sign). RPBE met it. Trends between faces are barely tested. No measured case had a halogen, a precursor or a large ligand, or was on Mo or a silicide.", "That check is of clean faces. Among spectators only two values were checked, water's binding among O on Ru and CO's barrier to burning among O on Rh (with 0.44 of a layer, against the measured 0.5), and the mean absolute error was 0.18 eV (20% of the mean size) in rev-vdW-DF2, 0.33 (37%) in r²SCAN+rVV10, 0.18 (21%) in optB88-vdW and 0.27 (30%) in RPBE. These are too few for a pass.", "A lower arrangement may exist. A fragment that is no step's reactant has seldom had such a start.", "Of 161 random states and tops on covered faces, a search twice as long from another seed found one lower by over 0.1 eV for 29 (18%), by 1.12 eV at most, and only a higher one for 25. It found one for 1 of the 2 that had none.", "In 14 random cases with no spin in the narrower cells, VASP's r²SCAN+rVV10 gave the saddles' heights over their two ends within 0.008 eV of this program's on average (1.0% of their mean size), and 0.04 eV at worst."], "outcome": "The top is a saddle that was converged on DFT's forces, with a negative curvature along its mode. DFT relaxations from its two sides gave the structures before and after it. Those could stop at 0.05 eV/Å, so either may be a shelf and no true minimum.", "top_above_the_reactants_eV": {"covered": {"rev-vdW-DF2": 0.83, "r²SCAN+rVV10": 0.9, "optB88-vdW": 0.8, "RPBE": 0.67, "range": "0.23 eV, 29% of their mean size (0.10 eV without RPBE)"}, "clean": {"rev-vdW-DF2": 0.8, "r²SCAN+rVV10": 0.85, "optB88-vdW": 0.77, "RPBE": 0.66}}, "top_above_the_products_eV": {"covered": {"rev-vdW-DF2": 1.1, "r²SCAN+rVV10": 1.2, "optB88-vdW": 1.04, "RPBE": 0.91, "range": "0.29 eV, 27% of their mean size (0.16 eV without RPBE)"}, "clean": {"rev-vdW-DF2": 1.29, "r²SCAN+rVV10": 1.46, "optB88-vdW": 1.25, "RPBE": 1.15}}, "reaction_energy_eV": {"covered": {"rev-vdW-DF2": -0.27, "r²SCAN+rVV10": -0.3, "optB88-vdW": -0.25, "RPBE": -0.24, "range": "0.06 eV, 23% of their mean size (0.05 eV without RPBE)", "signs": "agree"}, "clean": {"rev-vdW-DF2": -0.5, "r²SCAN+rVV10": -0.6, "optB88-vdW": -0.48, "RPBE": -0.49}}, "rise_of_the_top_from_the_clean_face_eV": {"rev-vdW-DF2": 0.77, "r²SCAN+rVV10": 0.91, "optB88-vdW": 0.77, "RPBE": 0.79, "range": "0.14 eV, 17% of their mean size (0.14 eV without RPBE)", "signs": "agree"}, "rates": {"about": "By transition-state theory, at kT/h over the highest in free energy of the top and the two sides, with no tunnelling, diffusion or count of equivalent paths. Where two fragments meet, a constant is per site, and is to be multiplied by both coverages. The adsorbate's atoms vibrate harmonically on a rigid slab, with imaginary modes and those under 50 cm⁻¹ raised to that, which understates the entropy of what is loosely bound. They leave out the layer's own vibrations and the entropy of its arrangements.", "°C": [200, 300, 400], "forward": {"rev-vdW-DF2_zero_point_change_to_the_top_eV": -0.08, "rev-vdW-DF2_prefactor_over_the_top_at_300_°C_per_s": "2.1e+13", "log10_rate_constant_per_s": {"rev-vdW-DF2": [5.2, 6.7, 7.8], "r²SCAN+rVV10": [4.5, 6.1, 7.2], "optB88-vdW": [5.5, 7.0, 8.0], "RPBE": [6.9, 8.1, 9.0], "range": [2.4, 2.0, 1.8], "range_without_RPBE": [1.0, 0.9, 0.8]}}, "backward": {"rev-vdW-DF2_zero_point_change_to_the_top_eV": 0.01, "rev-vdW-DF2_prefactor_over_the_top_at_300_°C_per_s": "6.5e+12", "log10_rate_constant_per_s": {"rev-vdW-DF2": [0.9, 3.0, 4.5], "r²SCAN+rVV10": [-0.1, 2.1, 3.7], "optB88-vdW": [1.5, 3.5, 4.9], "RPBE": [2.9, 4.7, 5.9], "range": [3.0, 2.6, 2.2], "range_without_RPBE": [1.6, 1.4, 1.2]}}}, "in_rev-vdW-DF2": {"apart": {"CH2C(C)CH*": "C to 3 Ru; C to 1 Ru (×2); C to 2 Ru", "CH*": "C to 3 Ru", "CH2CC*": "C to 3 Ru (×2); C to 1 Ru"}, "along_the_path": {"before": {"eV_against_the_top_on_the_structures_mesh": -0.48, "parting_C2–C3_Å": 1.49, "bonded": "C to 3 Ru; C to 1 Ru; C to 2 Ru"}, "top": {"eV_against_the_top_on_the_structures_mesh": 0.0, "parting_C2–C3_Å": 1.9, "bonded": "C to 3 Ru (×2); C to 1 Ru"}, "after": {"eV_against_the_top_on_the_structures_mesh": -1.03, "parting_C2–C3_Å": 3.01, "bonded": "C to 3 Ru (×3); C to 1 Ru"}}, "at_the_top": {"bonds_to_the_slab_Å": {"C1–Ru(s)": [2.0, 2.0, 2.12], "C2–Ru(s)": [2.2], "C3–Ru(s)": [2.01, 2.09, 2.16]}, "own_bonds_Å": {"C1–C2": 1.41, "C2–C3": 1.9, "C3–H4": 1.1, "C2–C5": 1.34, "C5–H6": 1.09, "C5–H7": 1.09}, "bader_charge_e": -0.88, "bader_charges_e": {"C1": -0.49, "C2": -0.15, "C3": -0.49, "H4": 0.11, "C5": 0.02, "H6": 0.07, "H7": 0.05}, "work_function_eV": {"the_layer_alone": 5.46, "with_it": 5.05}, "wavenumbers_cm-1": "420i 94 185 325 337 390 416 483 539 567 598 617 835 937 997 1074 1391 1577 3021 3051 3141", "to_the_nearest_spectators_Å": ["C3–O(l) 2.88", "C3–O(l) 4.62", "C1–O(l) 4.72"], "structure_Å": "C1 0.00 0.00 1.22; C2 0.18 1.09 2.10; C3 1.41 2.34 1.38; H4 1.67 2.81 2.33; C5 -0.12 1.35 3.38; H6 -0.49 0.55 4.02; H7 0.03 2.34 3.82; Ru(s) -1.44 -0.70 0.01; Ru(s) 1.38 -0.72 -0.03; Ru(s) -0.05 1.75 0.01; Ru(s) 1.28 4.04 0.05; Ru(s) 2.70 1.65 -0.01; O(l) 2.77 4.87 1.19; O(l) 5.49 0.18 1.16; O(l) 4.13 -2.27 1.25"}}, "run_times": ["a search for a fragment's layers with the learned potential PET-MAD (82 atoms): 707 s on 16 vCPUs (AMD EPYC).", "anneals by molecular dynamics, and relaxations with a learned potential, and not DFT (68 atoms): 100 s on one shared H100.", "relaxations with a learned potential, and not DFT (68 atoms): 1 s on one shared H100.", "rev-vdW-DF2 relaxation of a slab in our DFT code, 4 runs (68 atoms): 27 to 46 s each on 16 vCPUs (AMD EPYC).", "rev-vdW-DF2 single point on a slab in our DFT code, with a search for lower electronic states, 4 runs (68 to 75 atoms): 25 to 281 s each on 16 vCPUs (AMD EPYC, Intel Xeon).", "a search for a fragment's poses with the learned potential PET-MAD (71 atoms): 126 s on 16 vCPUs (AMD EPYC).", "a search for a step's saddles with the learned potential PET-MAD, 2 runs (71 to 75 atoms): 512 to 950 s each on 16 vCPUs (AMD EPYC, Intel Xeon).", "a search for a fragment's poses among spectators with the learned potential PET-MAD (75 atoms): 149 s on 16 vCPUs (Intel Xeon).", "rev-vdW-DF2 search for a saddle and its ends in our DFT code, with the learned potential PET-MAD choosing the steps (75 atoms): 1,767 s on 16 vCPUs (Intel Xeon).", "r²SCAN+rVV10 single point on a slab in our DFT code, with a search for lower electronic states, 2 runs (68 to 75 atoms): 155 to 237 s each on 16 vCPUs (AMD EPYC, Intel Xeon).", "optB88-vdW single point on a slab in our DFT code, with a search for lower electronic states, 2 runs (68 to 75 atoms): 55 to 125 s each on 16 vCPUs (AMD EPYC, Intel Xeon).", "RPBE single point on a slab in our DFT code, with a search for lower electronic states, 2 runs (68 to 75 atoms): 50 to 56 s each on 16 vCPUs (AMD EPYC, Intel Xeon).", "rev-vdW-DF2 force constants of an adsorbate by finite differences in our DFT code, 2 runs (75 atoms): 255 to 530 s each on 16 vCPUs (AMD EPYC)."]}